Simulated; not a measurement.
{"formula": "C16H11MnMoO9S2", "space_group": "P-1", "property": "relaxed structure and formation energy", "method": {"name": "r²SCAN+rVV10", "program": "dft", "known_error": "On molecular and organic crystals with hydrogen in our tests, none with a Hubbard U, it put 14 formation energies 0.1 eV per atom below their measured enthalpies, and made volumes 5% too small, on average. Its competing phases and elements may have used any of our builds. Put on one zero, their energies agreed within 0.13 meV per atom in nine of ten, but about one magnetic run in fifty ended in another state."}, "notes": ["DFT took every step of the relaxation. No distortion of lower symmetry was looked for, except any that an order of spins or orbitals brings, so the crystal may be unstable against one.", "The hull is built from a list of measured and predicted phases of these elements, in the same method. Most of those were relaxed by a learned potential and then loosely by DFT, which in a few left the potential's cell as it was.", "In our tests the cohesive energies of 22 transition metals missed by 0.4 eV per atom on average, and a compound carries its elements' errors in proportion.", "The formation energy leaves out zero-point energy, which matters with so much hydrogen.", "The cohesive energy is relative to free atoms, and not to free molecules.", "An organic compound can lie far above the hull and still keep, since its bonds change only over high barriers.", "The groups are judged by their atoms' distances, and leave out bonds to metals.", "A label such as H1 counts that element's sites, in the structure's order.", "Our list of phases has no other structure of this formula, so none was compared.", "In a crystal of molecules, the gap in r²SCAN+rVV10 was typically 35 to 45% narrower than by G₀W₀ in our tests."], "caution": "Some of these results are doubtful; see the notes after them.", "values": {"formation_energy_eV_per_atom": -0.417, "energy_above_hull_meV_per_atom": 346, "cohesive_energy_eV_per_atom": 5.17, "band_gap_eV": 2.08, "gap_is_direct": false, "least_direct_gap_eV": 2.09, "density_g_per_cm3": 1.98, "volume_Å3_per_atom": 11.81, "magnetic_order": "none", "covalent_groups_of_non_metals_per_formula_unit": {"C6H6O4S2": 1, "C5H5": 1, "CO": 5}, "dimensions_of_bonding": 0, "is_polar": false, "nearest_neighbours_Å": {"H–C": 1.08, "C–O": 1.15, "C–C": 1.33, "Mn–C": 1.76, "C–S": 1.78, "Mo–C": 1.99}, "neighbours": {"Mn": "3 C (1 at 1.76 and 2 at 1.78 Å), 2 S at 2.34 and 2.36 Å and 1 Mo at 2.73 Å [MnC₃S₂ square pyramid]", "Mo": "7 C (2 at 1.99 to 2.00 and 5 at 2.28 to 2.38 Å, the nearest two 81° apart), 2 S at 2.48 and 2.50 Å and 1 Mn at 2.73 Å", "H1, H2, H3, H4, H5, H6, H7, H8, H9, H10 and H11": "1 C at 1.08 to 1.09 Å", "C1, C3 and C4": "1 O at 1.15 to 1.16 Å and 1 Mn at 1.76 to 1.78 Å (O–C–Mn 178°)", "C2 and C7": "1 O at 1.15 Å and 1 Mo at 1.99 to 2.00 Å (O–C–Mo 176°)", "C5 and C15": "2 O at 1.21 to 1.33 Å (125 to 126° apart) and 1 C at 1.47 to 1.49 Å", "C6 and C11": "2 C at 1.33 to 1.49 Å (123 to 125° apart) and 1 S at 1.78 to 1.79 Å", "C8 and C10": "3 H at 1.08 to 1.09 Å and 1 O at 1.43 to 1.45 Å", "C9, C12, C13, C14 and C16": "1 H at 1.08 Å, 2 C at 1.42 to 1.43 Å (C–C–C 107 to 108°) and 1 Mo at 2.28 to 2.38 Å", "O1, O2, O3, O4, O5, O6 and O9": "1 C at 1.15 to 1.21 Å", "O7 and O8": "2 C at 1.32 to 1.45 Å (115 to 117° apart)", "S1 and S2": "1 C at 1.78 to 1.79 Å, 1 Mn at 2.34 to 2.36 Å and 1 Mo at 2.48 to 2.50 Å"}, "lowest_mixture_of_other_formulas": [{"formula": "H2O", "space_group": "R-3", "share_of_atoms": 0.412, "formation_energy_eV_per_atom": -1.067, "structure_is_from": "the Materials Project"}, {"formula": "C", "share_of_atoms": 0.369}, {"formula": "MnCO3", "space_group": "R-3c", "share_of_atoms": 0.125, "formation_energy_eV_per_atom": -1.782, "structure_is_from": "the Materials Project"}, {"formula": "MoS2", "space_group": "P6_3/mmc", "share_of_atoms": 0.075, "formation_energy_eV_per_atom": -0.991, "structure_is_from": "the Materials Project"}, {"formula": "CO2", "space_group": "Pa-3", "share_of_atoms": 0.019, "formation_energy_eV_per_atom": -1.384, "structure_is_from": "the Materials Project"}], "energy_above_that_mixture_meV_per_atom": 346}, "structure": {"cell": {"a": 9.029, "b": 9.84, "c": 11.48, "alpha": 83.63, "beta": 71.75, "gamma": 77.59}, "sites": [["Mn", "2i", 0.0641, 0.2087, 0.1608], ["Mo", "2i", 0.2478, 0.9965, 0.2558], ["H", "2i", 0.1611, 0.5074, 0.6308], ["H", "2i", 0.2041, 0.849, 0.5051], ["H", "2i", 0.2019, 0.6272, 0.9517], ["H", "2i", 0.3521, 0.545, 0.5476], ["H", "2i", 0.2553, 0.5821, 0.0894], ["H", "2i", 0.3061, 0.6881, 0.3106], ["H", "2i", 0.3215, 0.4613, 0.9687], ["H", "2i", 0.3365, 0.4006, 0.6569], ["H", "2i", 0.3813, 0.0485, 0.4583], ["H", "2i", 0.4048, 0.9916, 0.7638], ["H", "2i", 0.4535, 0.2111, 0.8577], ["C", "2i", 0.0114, 0.3911, 0.1416], ["C", "2i", 0.0344, 0.943, 0.3165], ["C", "2i", 0.0756, 0.1775, 0.0077], ["C", "2i", 0.1371, 0.8126, 0.7812], ["C", "2i", 0.2279, 0.422, 0.4135], ["C", "2i", 0.245, 0.3187, 0.322], ["C", "2i", 0.2405, 0.932, 0.1002], ["C", "2i", 0.2856, 0.4627, 0.5897], ["C", "2i", 0.2982, 0.8635, 0.4221], ["C", "2i", 0.294, 0.5705, 0.9907], ["C", "2i", 0.3557, 0.307, 0.2128], ["C", "2i", 0.3516, 0.7783, 0.3184], ["C", "2i", 0.3945, 0.9666, 0.3984], ["C", "2i", 0.4797, 0.8309, 0.2307], ["C", "2i", 0.4831, 0.3889, 0.1732], ["C", "2i", 0.5066, 0.9459, 0.2809], ["O", "2i", 0.0247, 0.4891, 0.8665], ["O", "2i", 0.0843, 0.0949, 0.6467], ["O", "2i", 0.0885, 0.157, 0.9078], ["O", "2i", 0.1517, 0.5387, 0.4101], ["O", "2i", 0.2687, 0.8236, 0.7421], ["O", "2i", 0.2444, 0.8881, 0.0103], ["O", "2i", 0.2993, 0.368, 0.4974], ["O", "2i", 0.4322, 0.6325, 0.9437], ["O", "2i", 0.5062, 0.4669, 0.2379], ["S", "2i", 0.0941, 0.2172, 0.357], ["S", "2i", 0.3396, 0.189, 0.1108]], "relaxed_in": "r²SCAN+rVV10", "before_relaxation": {"source": "a measured one from the Crystallography Open Database", "space_group": "P-1", "cell": {"a": 9.36, "b": 9.753, "c": 11.776, "alpha": 84.22, "beta": 72.87, "gamma": 80.13}, "sites": [["Mn", "2i", 0.0757, 0.2012, 0.1648], ["Mo", "2i", 0.2488, 0.994, 0.257], ["H", "2i", 0.1728, 0.4149, 0.6666], ["H", "2i", 0.2159, 0.8338, 0.4784], ["H", "2i", 0.2268, 0.6108, 0.9401], ["H", "2i", 0.284, 0.5108, 0.584], ["H", "2i", 0.2963, 0.5212, 0.0346], ["H", "2i", 0.3225, 0.7027, 0.2963], ["H", "2i", 0.333, 0.4694, 0.9059], ["H", "2i", 0.3475, 0.3749, 0.6473], ["H", "2i", 0.3611, 0.0291, 0.4584], ["H", "2i", 0.446, 0.9798, 0.7339], ["H", "2i", 0.4717, 0.1798, 0.8424], ["C", "2i", 0.0264, 0.3856, 0.1434], ["C", "2i", 0.0467, 0.9292, 0.3103], ["C", "2i", 0.0839, 0.1702, 0.0143], ["C", "2i", 0.1174, 0.8262, 0.7845], ["C", "2i", 0.2275, 0.4061, 0.4267], ["C", "2i", 0.2428, 0.3135, 0.3299], ["C", "2i", 0.2479, 0.9256, 0.1026], ["C", "2i", 0.271, 0.416, 0.6102], ["C", "2i", 0.2956, 0.8545, 0.4137], ["C", "2i", 0.3141, 0.5499, 0.9518], ["C", "2i", 0.3488, 0.3064, 0.2275], ["C", "2i", 0.3551, 0.7821, 0.3112], ["C", "2i", 0.377, 0.9636, 0.4021], ["C", "2i", 0.4713, 0.8461, 0.2335], ["C", "2i", 0.4747, 0.3892, 0.1969], ["C", "2i", 0.4839, 0.9589, 0.2946], ["O", "2i", 0.0037, 0.4976, 0.8656], ["O", "2i", 0.064, 0.1137, 0.659], ["O", "2i", 0.0912, 0.1521, 0.9192], ["O", "2i", 0.1695, 0.5243, 0.4269], ["O", "2i", 0.2423, 0.8398, 0.7506], ["O", "2i", 0.2541, 0.8778, 0.0178], ["O", "2i", 0.2816, 0.3382, 0.5095], ["O", "2i", 0.4433, 0.6224, 0.9139], ["O", "2i", 0.497, 0.4584, 0.266], ["S", "2i", 0.0985, 0.2066, 0.3561], ["S", "2i", 0.3358, 0.1924, 0.122]]}}, "measured": ["The calculation began from the structure of COD 4313658 (Inorganic Chemistry, 2003, doi:10.1021/ic030034i)."], "notes_on_the_results": {"notes": ["The crystal's relaxation moved far from the starting structure.", "Its volume ends 6% smaller than in the measured structure from which it began. The calculation leaves out thermal and zero-point expansion.", "The strongest bonds, judged by their lengths, form separate MnMoH₁₁C₁₆O₉S₂ groups, and the shortest contact between those is H–O at 2.22 Å. Between atoms other than H it is O–O at 2.75 Å.", "Started from a learned potential's guess instead, DFT ends with 76 of the 80 atoms over 0.15 Å from the places that are given, by up to 2.29 Å for H, in a cell that is strained by up to 5%. That is 48 meV higher for all 80 atoms together.", "The formation energy is relative to antiferromagnetic δ-Mn (lower in r²SCAN+rVV10 than its usual form), bcc Mo, H₂ molecules, graphite, O₂ molecules and orthorhombic S₈.", "No moments survive from a start with parallel spins.", "The band gap is indirect, from the zone-boundary point k = (0.5, 0.5, 0.5) to the zone-boundary point k = (0.5, 0, 0.5). The least direct gap lies at the zone-boundary point k = (0.5, 0, 0.5). Here k is in the reciprocal axes of the conventional cell."]}, "run_times": {"relaxation_and_ground_state": ["The learned potential PET-OMat, first guess at the structure, which DFT may not use (80 atoms): 42 s on 4 vCPUs (Intel Xeon).", "r²SCAN+rVV10 single point, 2 runs (80 atoms, 12 k-points, spin-polarised): 34 to 46 s each on 16 vCPUs (Intel Xeon).", "r²SCAN+rVV10 relaxation, 6 runs (80 atoms): from 24 s (12 k-points, 2 steps) to 2.2 min (12 k-points, 17 steps) on 16 vCPUs (Intel Xeon), summing to 7.0 min.", "r²SCAN+rVV10 single point with band energies, 2 runs (80 atoms, 12 k-points): 48 s (bands at 61 k-points) and 60 s (bands at 82 k-points) on 16 vCPUs (Intel Xeon).", "Together these used 2.7 vCPU-hours."]}}